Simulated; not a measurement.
{"formula": "Na2CePuSe4", "space_group": "P2/m", "property": "magnetic ground state among collinear orders", "method": {"name": "r²SCAN+rVV10", "program": "dft", "known_error": "On compounds of Ce, Yb and the actinides in our tests, it told rightly whether a magnet has a net moment or is an antiferromagnet in 29 of 41, and gave moments to 30 of 43 that have no magnetic order."}, "notes": ["The moments are spins alone, and a site's is that within a sphere whose radius is about 0.4 of its atom's shortest bond.", "A label such as Se1 counts that element's sites, in the structure's order.", "r²SCAN leaves the 4f electron of trivalent Ce at the Fermi level, which can make an insulator a metal. A partly filled 4f shell has several states in r²SCAN, and a calculation can end in one that is up to 0.1 eV per atom above the lowest.", "A partly filled 5f shell has several states in r²SCAN, and a calculation can end in one that is up to 0.1 eV per atom above the lowest, with another gap and another ranking of the magnetic orders.", "The moments on plutonium are the spins alone, without the orbital moment, which opposes the spin and is usually as large or larger. The real moments on plutonium, and their order, may be quite different, or they may vanish. With five 5f electrons plutonium's real moment is about 1 μB at most, and with six it is zero, so a larger spin here doesn't mean a larger real moment.", "r²SCAN puts the filled 5f levels of plutonium too high and the empty ones too low, so the real gap may be much wider than r²SCAN's.", "The moment on Ce is the spin alone, without the orbital moment, which opposes the spin and is usually larger."], "caution": "Some of these results are doubtful; see the notes after them.", "values": {"magnetic_order": "ferromagnetic", "kind_of_order_is_decided_in_this_method": false, "net_moment_μB_per_formula_unit": 6.0, "magnetisation_T": 0.33, "site_moments_μB": {"Ce": 1.01, "Pu": 4.83, "Se1": -0.04, "Se2": -0.06}, "list_of_orders": [{"order": "parallel spins", "energy_meV_per_magnetic_atom": 0}, {"order": "spins opposed in none of the Pu–Pu pairs at 4.26 Å, all at 7.26 Å, none at 7.40 Å and none of the Ce–Pu pairs at 4.27 Å", "energy_meV_per_magnetic_atom": 0.1}, {"order": "spins opposed in none of the Pu–Pu pairs at 4.26 Å, all at 7.26 Å, all at 7.40 Å and half of the Ce–Pu pairs at 4.27 Å", "energy_meV_per_magnetic_atom": 2.5}, {"order": "Ce opposed to Pu (spins opposed in none of the Pu–Pu pairs at 4.26 Å, none at 7.26 Å, none at 7.40 Å and all of the Ce–Pu pairs at 4.27 Å)", "energy_meV_per_magnetic_atom": 5.2}, {"order": "spins opposed in all of the Pu–Pu pairs at 4.26 Å, none at 7.26 Å, all at 7.40 Å and half of the Ce–Pu pairs at 4.27 Å", "energy_meV_per_magnetic_atom": 7.9}]}, "structure": {"cell": {"a": 7.402, "b": 4.256, "c": 7.255, "beta": 109.8}, "sites": [["Na", "1a", 0, 0, 0], ["Na", "1e", 0.5, 0.5, 0], ["Ce", "1f", 0, 0.5, 0.5], ["Pu", "1g", 0.5, 0, 0.5], ["Se", "2m", 0.2496, 0, 0.7399], ["Se", "2n", 0.2578, 0.5, 0.2631]], "relaxed_in": "r²SCAN+rVV10", "starting_structure": "a calculated one from the Alexandria database"}, "ground_state": {"method": "r²SCAN+rVV10", "program": "dft", "energy_above_hull_meV_per_atom": null}, "notes_on_the_results": {"notes": ["By their coarse meshes of k-points, the list's energies can be several meV off.", "The magnetic order is undecided, since the lowest states are too close to rank with confidence. One of them has opposed spins and no net moment, and the values are for another.", "This is the lowest state found from 11 collinear starts. The list's distances and energies, per Ce or Pu atom, are from rougher runs with fewer k-points, on the structure relaxed from parallel spins. With the full k-points, and relaxed only where that promised a gain, the best other state lies 0.1 meV per Ce or Pu atom higher. The list leaves out further states.", "The f electrons can settle in several states here, and a plain start needn't reach the lowest. So after a first relaxation and search of the magnetic orders, the DFT code searched for it, on coarse settings and with no symmetry imposed. The r²SCAN+rVV10 structure and order were then found again, starting from that search's orbitals. A lower state may still exist, as in a larger cell. The starts and orders that this record tells of are the second search's. Each search of the orbitals was also tried with a negligible U, of 10⁻⁶ eV, which can change where it ends. The crystal isn't compared with competing phases, since their orbitals weren't searched in that way. The ground state wasn't run with spin–orbit coupling."]}}